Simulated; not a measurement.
{"film": "amorphous In–Ga–Zn oxide (In:Ga:Zn = 10:1:1)", "defect": "one H in an oxygen vacancy", "method": "Plane-wave PAW DFT in VASP 6.6.1, with the potentials In_d, Ga_d_GW, Zn, O and H, at 450 eV, in a periodic amorphous cell of about 72 metal atoms, made self-consistent at the one k-point (¼, ¼, ¼). Each run begins with a rough one in PBEsol, which in a charged cell gives a BRMIX warning, as it starts from neutral atoms. Every run is a single point at a structure that r²SCAN relaxed in our DFT code, in a cell that a learned potential had quenched. A defect's structure is a minimum from a search about one site. It needn't be the lowest there, nor its charge the stable one. The cell has one defect for about 100 O, and a uniform background cancels any charge. Its O are matched to the perfect film's by the least movement, which also names any vacant site, and a distance from the defect is from the nearest of that site and its H. r²SCAN and LAK are meta-GGAs, and HSE06 is a screened hybrid. A quadrupole coupling, as NMR sees it, is C_Q = eQV_zz/h, where V_zz is the largest principal value in size of the electric field gradient at the nucleus, with the atoms at rest and no spin. η is that tensor's asymmetry, from 0 to 1, and near 1 the sign of C_Q means little. Q is 2.85783 for ²H, −25.58 for ¹⁷O, 772 for ¹¹⁵In, 107 for ⁷¹Ga and 122 for ⁶⁷Zn, in mb (Pyykkö, Mol. Phys. 116, 1328, 2018), the last good to 8%. The cores are frozen, so their polarisation is left out. The atoms described are any H, any hydroxyl's O, the nearest metal to any H on metal and, where electrons are trapped, the nearby metal or pair of metals whose spheres gain most s electrons in r²SCAN. Beside an H, those must also match the metals that hold the electrons in our DFT code. If that leaves no O or no metal, the most changed one is added, which is that within 4 Å whose 1s level the defect moves most, up or down. In, Ga and Zn count as bonded to O within 2.65, 2.35 and 2.5 Å, and to H within 2.45, 2.2 and 2.25, and H to O within 1.3.", "film's_making": "The film is modelled by 7 cubic, periodic and stoichiometric cells of 177 atoms, with no surface and no hydrogen of their own. A learned potential cooled each from a melt, at 30 K/ps from 1,900 to 700 K, at no pressure. Most compositions were cooled more slowly, but those like this one then tend to crystallise. 1 more of this film's cells was dropped for beginning to crystallise. r²SCAN relaxed the cells to zero pressure, though a cube keeps a shear stress of about 1 GPa, and aged them: it put a vacancy (neutral, and +2) or a proton at each O, or a hydride beside each metal atom, relaxed, undid that and relaxed again, and kept any form that was over 0.04 eV lower with no O–O or metal–metal bond. A wider search can still find lower ones. A sputtered or ALD film isn't made so, and its structure may differ.", "known_errors": "Against PySCF's r²SCAN with all electrons in 11 small molecules, the gradients at In, Ga and Zn were on average 10 to 12% too small with the usual potentials, and 2 to 4% with semicore ones, which free the next s and p shells. With either they were about 4% too small at O, and 3% too large at H. In four cells of amorphous InGaZnO₄, semicore potentials raised In's by 10%, Ga's by 9% and Zn's by 4%. No value here is corrected for that. In five defects' cells with the usual potentials, a cutoff of 600 eV or four k-points moved an element's in r²SCAN by under 1% on average. No larger cell was tried, and no second code has repeated a film.", "lab_check": "Against seven measured couplings of Zn, Ga and O in crystalline oxides and hydroxides, r²SCAN's median miss was 20%, which misses our bar of 15%, LAK's 20% and HSE06's 18%. r²SCAN's were 20 to 26% too small at three Ga, 43% at the one Zn, and up to 17% too large at three O. With semicore potentials, which we tried afterwards, its median miss was 18%. We found none at In or H, or in a film.", "series": "Quadrupole couplings: single H atoms in oxygen vacancies in amorphous In–Ga–Zn oxide (In:Ga:Zn = 10:1:1)", "cell": {"name": "cell 4, site 117, from a later search", "atoms_with_no_defect": "In60 Ga6 Zn6 O105", "side_Å": 13.36, "film's_density_g/cm³": 6.57}, "charge": "−1", "hydrogen_is": "H on metal", "metals_about_the_vacant_site_in_the_perfect_film": "In3", "atoms_within_4_Å_of_the_defect_or_described_below,_by_their_numbers_in_this_cell,_xyz_in_Å": "the vacant site: -0.08 -2.04 0.97; H 176: 0.00 0.00 0.00; In 59: -0.90 -1.09 1.74; In 33: 1.29 -1.07 -0.53; In 51: 0.70 -3.47 1.97; O 173: -2.26 -0.72 0.17; O 89: 1.97 -3.01 0.14; O 103: 2.33 -0.16 1.21; O 156: -0.22 0.78 2.53; O 166: 0.71 1.64 -2.07; O 79: -0.10 -2.08 -1.87; Ga 65: 1.54 1.26 2.07; O 93: 0.06 -4.96 0.40; In 44: -2.13 -2.02 -1.40; O 112: -2.49 -1.61 3.05; O 83: -0.75 3.13 0.33; O 98: -0.91 -4.24 3.30; In 15: 1.16 3.15 -0.57; In 10: 1.03 -4.35 -1.38; O 74: 3.06 -0.64 -1.59; O 150: -2.70 -3.83 -0.70; O 128: 1.84 2.99 1.48; Ga 63: -0.68 2.04 -3.16; O 87: -2.07 0.79 -3.11; Ga 61: -2.10 -3.12 4.04; O 170: 3.07 2.12 -0.97", "about_this_form": ["A wider search in r²SCAN has since found a lower form at this site and charge.", "In r²SCAN this form's highest filled level lies over the conduction edge or within 0.3 eV of it, so in a larger cell the band may take its electrons.", "Its H is bonded as at charge +1, and metals nearby trap the two further electrons. Except in Ga-rich films with no In, such forms nearly always lie over their site's form at +1 in HSE06, even with the Fermi level at the conduction edge."], "nuclei": [{"nucleus": "²H of atom 176", "is": "an H on metal", "neighbours_(and_how_many_O_each_metal_has)": "In at 1.76 Å (4 O), In at 2.25 Å (3 O); nearest O at 2.38 and 2.63 Å", "C_Q_MHz": {"r²SCAN": 0.049, "LAK": 0.05, "HSE06": 0.049}, "η": {"r²SCAN": 0.19, "LAK": 0.18, "HSE06": 0.21}}, {"nucleus": "¹⁷O of atom 156", "is": "the most changed O within 4 Å", "neighbours_(and_how_many_O_each_metal_has)": "Ga at 1.88 Å (4 O), In at 2.05 Å (5 O), In at 2.14 Å (3 O)", "from_the_defect_Å": 2.66, "in_the_perfect_film": "Ga at 1.88 Å (4 O), In at 2.06 Å (4 O), In at 2.07 Å (5 O)", "moved_from_there_Å": 0.19, "in_the_perfect_film_in_r²SCAN": {"C_Q_MHz": 6.28, "η": 0.33}, "C_Q_MHz": {"r²SCAN": 6.16, "LAK": 5.77, "HSE06": 6.39}, "η": {"r²SCAN": 0.33, "LAK": 0.36, "HSE06": 0.32}}, {"nucleus": "¹¹⁵In of atom 33", "is": "the nearest metal to an H on metal", "neighbours": "O at 2.11, 2.16, 2.18 and 2.22 Å; H at 1.76 Å; nearest metal In at 3.09 Å", "from_the_defect_Å": 1.76, "in_the_perfect_film": "O at 2.05, 2.11, 2.14, 2.14 and 2.15 Å; nearest metal In at 3.06 Å", "moved_from_there_Å": 0.29, "in_the_perfect_film_in_r²SCAN": {"C_Q_MHz": 197, "η": 0.34}, "C_Q_MHz": {"r²SCAN": -329, "LAK": -328, "HSE06": -343}, "η": {"r²SCAN": 0.75, "LAK": 0.72, "HSE06": 0.74}}, {"nucleus": "¹¹⁵In of atom 51", "is": "a metal with a share of the trapped electrons", "neighbours": "O at 2.16, 2.22, 2.26 and 2.28 Å; nearest metal In at 2.87 Å", "from_the_defect_Å": 1.91, "in_the_perfect_film": "O at 2.12, 2.16, 2.16, 2.21, 2.25 and 2.40 Å; nearest metal In at 3.33 Å", "moved_from_there_Å": 0.32, "s_electrons_gained_in_r²SCAN": 0.14, "in_the_perfect_film_in_r²SCAN": {"C_Q_MHz": -189, "η": 0.88}, "C_Q_MHz": {"r²SCAN": 320, "LAK": 321, "HSE06": 337}, "η": {"r²SCAN": 0.89, "LAK": 0.95, "HSE06": 0.9}}, {"nucleus": "¹¹⁵In of atom 59", "is": "a metal with a share of the trapped electrons", "neighbours": "O at 2.11, 2.12 and 2.14 Å; H at 2.25 Å; nearest metal In at 2.87 Å", "from_the_defect_Å": 1.47, "in_the_perfect_film": "O at 2.01, 2.03, 2.04 and 2.06 Å; nearest metal In at 3.39 Å", "moved_from_there_Å": 0.63, "s_electrons_gained_in_r²SCAN": 0.09, "in_the_perfect_film_in_r²SCAN": {"C_Q_MHz": 88, "η": 0.91}, "C_Q_MHz": {"r²SCAN": -161, "LAK": -179, "HSE06": -174}, "η": {"r²SCAN": 0.46, "LAK": 0.39, "HSE06": 0.44}}], "other_atoms_within_4_Å": {"columns": "the atom (and its neighbours), its distance from the defect in Å, C_Q in MHz in the perfect film in r²SCAN, the same here in r²SCAN, LAK and HSE06, and η here in r²SCAN", "rows": ["O 173 (In3) 2.38 3.97 5.42 5.00 5.68 0.22", "O 89 (In3Zn) 2.41 -0.56 -1.59 -1.50 -1.54 0.45", "O 103 (In2Ga) 2.63 5.30 -4.56 -4.31 -4.74 0.65", "O 166 (In2Ga) 2.73 4.12 4.03 3.76 4.20 0.53", "O 79 (In4, was In3) 2.80 5.01 3.00 2.78 3.16 0.67", "Ga 65 (4 O) 2.87 -9.6 -10.0 -10.0 -10.6 0.89", "O 93 (In4) 2.98 1.44 -0.95 -0.84 -1.03 0.38", "In 44 (5 O, was 4 O) 3.14 333 258 255 269 0.64", "O 112 (In2Ga) 3.21 4.61 4.53 4.11 4.84 0.46", "O 83 (In3) 3.23 4.32 4.46 4.11 4.66 0.37", "O 98 (In2Ga) 3.31 4.75 3.61 -3.29 3.88 0.93", "In 15 (5 O) 3.40 96 137 134 143 0.67", "In 10 (6 O, was 5 O) 3.48 -224 295 293 308 0.76", "O 74 (In4) 3.51 2.66 3.20 3.04 3.34 0.56", "O 150 (In2Zn) 3.59 4.77 4.02 3.55 4.34 0.70", "O 128 (InGa2) 3.81 5.23 5.30 4.98 5.54 0.59", "Ga 63 (4 O) 3.82 14.4 13.6 13.6 14.2 0.83", "O 87 (InGaZn) 3.82 5.56 5.06 4.72 5.22 0.29", "Ga 61 (4 O) 3.83 -13.9 14.0 14.1 14.7 0.94", "O 170 (In3, was In4) 3.85 3.98 4.23 3.92 4.48 0.27"]}, "run_times": ["r²SCAN ground state, with core levels and field gradients, in VASP, 2 runs (177 atoms): 661 to 678 s each on 16 vCPUs (AMD EPYC, Intel Xeon).", "LAK ground state, with core levels and field gradients, in VASP (177 atoms): 625 s on 16 vCPUs (Intel Xeon).", "HSE06 ground state, with core levels and field gradients, in VASP (177 atoms): 2,464 s on 16 vCPUs (AMD EPYC)."]}